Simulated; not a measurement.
{"formula": "ScAsSe", "space_group": "I4/mmm", "property": "Bader charges", "method": {"name": "r²SCAN, with Bader's analysis of the density", "program": "our DFT code", "known_error": "In our tests on over 100 crystals, our DFT code's and VASP's mean charges of an element differed by 0.01 e in the median, and by about 0.3 e at most, in perchlorates, where our DFT code's match a calculation with all the electrons."}, "notes": ["A Bader charge is not an oxidation state: in a salt it's usually smaller, and in an alloy it also counts how the atoms share the space.", "Our own script averages the atoms' charges, and gives any maximum of the density on a bond between two like atoms of a non-metal or metalloid to those atoms.", "Electrons between the atoms, as in an electride, count as an atom's unless the density has a maximum there."], "values": {"mean_charges_e": {"Sc": 1.73, "As": -0.53, "Se": -1.2}, "mean_basin_volumes_Å3": {"Sc": 10.9, "As": 21.7, "Se": 26.5}}, "structure": {"cell": {"a": 3.752, "c": 16.796}, "sites": [["Sc", "4e", 0, 0, 0.1407], ["As", "4c", 0, 0.5, 0], ["Se", "4e", 0, 0, 0.3116]], "relaxed_in": "r²SCAN", "starting_structure": "a calculated one from the Alexandria database"}, "ground_state": {"method": "r²SCAN", "program": "our DFT code", "energy_above_hull_meV_per_atom": 90, "magnetic_order": "none"}, "notes_on_the_results": {"notes": ["The remaining notes are on the crystal's structure and ground state.", "Another structure of this formula, one built by analogy in space group P4/nmm, lies 26 meV per atom below the crystal."]}, "run_times": {"this_property": ["Our DFT code, r²SCAN single point with Bader charges (6 atoms, 800 k-points): 14 s on 4 vCPUs (AMD EPYC)."]}}